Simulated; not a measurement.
{"formula": "CePO4", "space_group": "P2_1/c", "property": "band gap and magnetic moments under pressure", "method": {"name": "r²SCAN+U (U = 1 eV on Ce), from cells of slightly less and more volume with the shape and atoms relaxed, at 0 K", "program": "dft", "known_error": "In our tests of r²SCAN on nine mostly stiff crystals without moments, the gap's dE/d ln V was on average 1.0 eV from the measured one and its dE/dP 7 meV per GPa, though a soft crystal's error per GPa can be many times that, and those tests say nothing of a magnet's slopes."}, "notes": ["The remaining notes are on the crystal's structure and ground state.", "In our tests on UO₂, CeO₂ and CeF₃, the gap in r²SCAN+U was about 1 to 3 eV too narrow (against the measured gaps in Chen and Kaltsoyannis, J. Phys. Chem. C 126, 11426, 2022; Lukens et al., Chemical Science, 2023; and Itoh et al., Journal of Luminescence, 2009).", "r²SCAN+U can choose the wrong magnetic order, or give one to a crystal that really has none."], "caution": "Some of these results are doubtful; see the notes after them.", "structure": {"cell": {"a": 6.479, "b": 7.048, "c": 8.224, "beta": 126.28}, "sites": [["Ce", "4e", 0.1841, 0.1593, 0.2846], ["P", "4e", 0.3069, 0.6632, 0.1946], ["O", "4e", 0.1158, 0.6689, 0.6173], ["O", "4e", 0.1926, 0.5067, 0.2495], ["O", "4e", 0.3318, 0.6059, 0.0261], ["O", "4e", 0.4186, 0.2141, 0.1284]], "relaxed_in": "r²SCAN+U (U = 1 eV on Ce)", "starting_structure": "a calculated one from the Materials Project"}, "values": {"gap_slope_with_pressure_meV_per_GPa": -5.5, "gap_slope_with_log_volume_eV": 0.64, "least_direct_gap_slope_with_log_volume_eV": 0.66, "log_moment_slope_with_log_volume": 0.05, "hydrostatic_bulk_modulus_GPa": 117}, "measured": ["The measured bulk modulus is 121 GPa, on a polycrystal (quoted by Chong et al., RSC Advances, 2024).", "Crystals usually soften as they warm, so a modulus that is measured at room temperature tends to lie below the true one at 0 K.", "Measured: bulk modulus 121 GPa (polycrystal)."], "ground_state": {"method": "r²SCAN+U", "program": "dft", "energy_above_hull_meV_per_atom": 0, "band_gap_eV": 1.93, "magnetic_order": "ferromagnetic", "kind_of_order_is_decided_in_this_method": false}, "notes_on_the_results": {"notes": ["With 2% less and more volume (steps of 0.02 in ln V), and the shape and atoms relaxed, in the same magnetic order, the pressure changes by +2.46 and −2.21 GPa, which is a bulk modulus of 117 GPa. Each 1% of volume changes a by 0.23%, b by 0.34% and c by 0.24%, and the angles too.", "The r²SCAN+U gap changes by −13 meV when squeezed and by +12 meV when stretched, so dE/d ln V is 0.64 eV and dE/dP is −5.5 meV per GPa.", "The least direct gap changes by −14 meV when squeezed and by +13 meV when stretched, so its dE/d ln V is 0.66 eV and its dE/dP is −5.7 meV per GPa.", "The integral of the spin density's size, which is 0.18 μB per atom, changes by −0.10% when squeezed and by +0.11% when stretched, so d ln m/d ln V is 0.05. The net moment doesn't change.", "A slope of under 1 eV in the volume is within the method's error, so even its sign is unsure.", "The remaining notes are on the crystal's structure and ground state.", "The crystal's relaxation moved far from the starting structure.", "One compound that might be among its lowest competing phases, Ce₁₆O₂₇ (from the Materials Project, space group P1, with 86 atoms in its primitive cell), went uncalculated, so the energy above the hull may be too low.", "The magnetic order is undecided, since the lowest states are too close to rank with confidence.", "The gap depends on the order: in r²SCAN+U and on the same k-points, another state, with opposed spins and no net moment, has a gap that is 0.07 eV wider."]}, "run_times": {"this_property": ["r²SCAN+U relaxation in a fixed cell, 7 runs (24 atoms, 126 k-points, spin-polarised): from 2.1 min (3 steps) to 12 min (7 steps) on 16 vCPUs, summing to 43 min.", "r²SCAN+U single point with band energies, 3 runs (24 atoms, 126 k-points, bands at 57 k-points, spin-polarised): 95 s to 3.6 min each on 16 vCPUs (Intel Xeon), summing to 8.5 min.", "Together these used 14 vCPU-hours."]}}